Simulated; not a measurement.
{"title": "SiH₂* → Si* + H₂(g), bridging neighbouring atoms of two dimers in one row (Si and Si) on otherwise H-covered Si(001)-2×1", "sort": "elimination from an adsorbed fragment", "process": "epitaxy on Si from the vapour, or its doping, pretreatment or contamination", "equation": "SiH₂* → Si* + H₂(g)", "surface": "H-covered Si(001)-2×1: rows of dimers, eight to a cell. Each dangling bond bears H, except at the reacting site. The site is neighbouring atoms of two dimers in one row (Si and Si), which the group bridges. In the equation, * marks a group on the surface.", "series": [{"series": "elimination from an adsorbed fragment, as the site changes (reaction: SiH₂* → Si* + H₂(g); crystal: Si; face: (001)-2×1; cover of the other sites: H)", "what_changes": "the site", "here": "bridging neighbouring atoms of two dimers in one row (Si and Si)"}, {"series": "elimination from an adsorbed fragment, as the cover of the other sites changes (reaction: SiH₂* → Si* + H₂(g); crystal: Si; face: (001)-2×1; bridging neighbouring atoms of two dimers in one row (Si and Si))", "what_changes": "the cover of the other sites", "here": "H"}, {"series": "elimination from an adsorbed fragment, as the reaction changes (crystal: Si; face: (001)-2×1; cover of the other sites: H; bridging neighbouring atoms of two dimers in one row (Si and Si))", "what_changes": "the reaction", "here": "SiH₂* → Si* + H₂(g)"}, {"series": "elimination from an adsorbed fragment, as the crystal changes (reaction: SiH₂* → Si* + H₂(g); face: (001)-2×1; cover of the other sites: H; site: neighbouring atoms of two dimers in one row, bridged)", "what_changes": "the crystal", "here": "Si, bridging neighbouring atoms of two dimers in one row (Si and Si)"}, {"series": "elimination from an adsorbed fragment, as the top layers change (reaction: SiH₂* → Si* + H₂(g); crystal: Si; face: (001)-2×1; cover of the other sites: H; site: neighbouring atoms of two dimers in one row, bridged)", "what_changes": "the top layers", "here": "the crystal's own, bridging neighbouring atoms of two dimers in one row (Si and Si)"}], "method": {"slab": "The slab has 7 atomic layers, and was built at the bulk's r²SCAN+rVV10 lattice constants. Its lowest two layers are held, as is the underside's ending of H. The top's reconstruction and cover were chosen, and weren't tested against others. For this record DFT relaxed all but the 64 held atoms of the slab's 161 (Si₁₁₃H₄₈), in a periodic cell of 15.37 by 15.37 Å at 90° (2.36 nm²) that is 27.5 Å high.", "dft": "Plane-wave PAW DFT in our DFT code, with a cutoff of 510 eV (around which the plane waves fade out), the single k-point (0.25, 0.25), Gaussian smearing of 0.02 eV and a dipole correction. Each gas is one molecule in a box, at the same cutoff. Structures were converged on r²SCAN+rVV10's own forces, to 0.03 eV/Å unless a doubt says otherwise, by our optimiser, in which a learned potential only chooses the next point. Each energy is then a single point with a search for lower electronic states, magnetic ones included. The values in HSE06-D3(BJ), rev-vdW-DF2, RPBE and ωB97M-V are such single points on r²SCAN+rVV10's structures, and not those methods' own minima or saddles. RPBE has no dispersion term, so can put a state that dispersion binds, as it does a large adsorbed molecule, far too high.", "search": "Paths were searched with the potential PET-MAD (PET-MAD-S 1.6, learned from r²SCAN without spin), with D3(BJ) added. From 2 choices of reacting atoms it relaxed 102 poses with the bonds half made, tried to climb from 8 of them to saddles, and drove the bonds from 10 other starts, and found 17 paths, repeats included. 3 of the lowest paths were then tried in DFT. The record gives one that runs downhill from the gas if there is one, and otherwise the lowest, preferring those without side reactions. Each saddle has a negative curvature in DFT, and was followed down on both sides. A lower path, or another reaction altogether, may exist.", "clusters": "A value “on a cluster” is the slab's in ωB97M-V, plus the named method's less ωB97M-V's on H12Si6, which is cut from each structure around the reacting atoms, with H on its 10 cut bonds. A gas is its own cluster. Those runs are our DFT code's, all-electron and scalar-relativistic, with the functionals in x2c-TZVPPall with added diffuse functions, and with no counterpoise correction. CCSD(T) is on restricted Hartree–Fock orbitals, with a frozen core and frozen natural orbitals, in x2c-TZVPPall, and MP2 adds the step to x2c-QZVPPall with diffuse functions, without extrapolating. Whatever the cluster leaves out, such as most of a molecule's binding by dispersion, stays the hybrid's. As a test of the cut, the change from r²SCAN+rVV10 to ωB97M-V in the barrier differs by 0.01 eV between cluster and slab, or 0% of that value.", "zero_point_terms": "They are harmonic, from the vibrations of 5 atoms at and around the reacting bonds, with all the others held. Each is for r²SCAN+rVV10's own states, and needn't suit a method whose value is between others. "}, "known_errors": ["This sort of step hasn't been checked against measurements. Where 17 of our saddles' energies from the gas were set against experiments, mostly for small molecules on silicon and metals, r²SCAN+rVV10 was off by 0.38 eV on average (70% of their mean size), and too low in 16. On the same structures the error was 0.30 eV (55%) in rev-vdW-DF2, 0.28 eV (51%) in RPBE.", "In 94 random steps of this kind, a second search with two to four times the tries found a path more than 0.1 eV lower, or one with no barrier, in 6, where barriers averaged 1.0 eV. Six slower ones hadn't ended, and neither search can find a mechanism that wasn't among its routes.", "On our structures, mostly of non-metals, VASP's single points repeated 133 of r²SCAN+rVV10's barriers to 0.008 eV on average (1% of their mean size), and 159 reaction energies to 0.012 eV (1%). A finer k-mesh moved such values by under 0.01 eV on average (under 1%), and by 0.17 eV at most.", "Energies are electronic ones, extrapolated to no smearing, with no zero-point, thermal or entropy terms and no spin–orbit coupling. They hold for this slab and coverage, and the slab's size wasn't varied for this case."], "reacting_bonds": {"site_and_mechanism": "the group's H leaves with one of its own H atoms", "bonds_to_form": ["H160–H161"], "bonds_to_break": ["Si159–H160", "Si159–H161"]}, "outcome": "One saddle was found on the path.", "values": [{"quantity": "barrier", "definition": "The energy of the saddle less that of the surface before the step.", "eV": {"r²SCAN+rVV10": 1.96, "CCSD(T) on a cluster": 2.13, "HSE06-D3(BJ)": 2.0, "rev-vdW-DF2": 1.85, "RPBE": 1.86, "ωB97M-V": 2.08}, "agreement": "The slab's 4 methods with dispersion span 0.23 eV, or 12% of r²SCAN+rVV10's value.", "zero_point_term_to_add_eV": {"r²SCAN+rVV10": -0.11}}, {"quantity": "reverse barrier", "definition": "The energy of the saddle less that of the path's end.", "eV": {"r²SCAN+rVV10": 0.67, "CCSD(T) on a cluster": 0.77, "HSE06-D3(BJ)": 0.7, "rev-vdW-DF2": 0.73, "RPBE": 0.79, "ωB97M-V": 0.65}, "agreement": "The slab's 4 methods with dispersion span 0.08 eV, or 12% of r²SCAN+rVV10's value.", "zero_point_term_to_add_eV": {"r²SCAN+rVV10": 0.0}}, {"quantity": "reaction energy", "definition": "The energy of the products apart less that of the surface before the step. It's negative where the step releases energy. The surface after was relaxed from this path's end, and may not be in its lowest form.", "eV": {"r²SCAN+rVV10": 1.3, "CCSD(T) on a cluster": 1.39, "HSE06-D3(BJ)": 1.34, "rev-vdW-DF2": 1.15, "RPBE": 1.07, "ωB97M-V": 1.46}, "agreement": "The slab's 4 methods with dispersion agree on the sign, and span 0.31 eV, or 24% of r²SCAN+rVV10's value. RPBE, without dispersion, has the same sign as r²SCAN+rVV10.", "zero_point_term_to_add_eV": {"r²SCAN+rVV10": -0.15}}, {"quantity": "reaction energy before anything leaves", "definition": "The energy of the path's end less that of the surface before the step.", "eV": {"r²SCAN+rVV10": 1.29, "CCSD(T) on a cluster": 1.36, "HSE06-D3(BJ)": 1.3, "rev-vdW-DF2": 1.12, "RPBE": 1.07, "ωB97M-V": 1.43}, "agreement": "The slab's 4 methods with dispersion agree on the sign, and span 0.31 eV, or 24% of r²SCAN+rVV10's value. RPBE, without dispersion, has the same sign as r²SCAN+rVV10.", "zero_point_term_to_add_eV": {"r²SCAN+rVV10": -0.11}}, {"quantity": "desorption energy of what leaves", "definition": "The energy of the products apart less that of the path's end. It includes the surface's relaxation afterwards, and no barrier to it was searched for.", "eV": {"r²SCAN+rVV10": 0.02, "CCSD(T) on a cluster": 0.02, "HSE06-D3(BJ)": 0.04, "rev-vdW-DF2": 0.02, "RPBE": 0.0, "ωB97M-V": 0.03}, "agreement": "The slab's 4 methods with dispersion agree on the sign, and span 0.02 eV.", "zero_point_term_to_add_eV": {"r²SCAN+rVV10": -0.04}}], "rate_constants": {"about": "log₁₀ of rates in s⁻¹ over one saddle at one site, by harmonic transition-state theory. Each takes its method's energies, and r²SCAN+rVV10's quantum vibrations of the atoms that the zero-point terms cover, with those under 50 cm⁻¹ raised to that. The spread is that of the methods with dispersion. It isn't the whole error, since tunnelling, other paths, anharmonic motion and the other atoms' entropy are left out. None is given where a barrier is too low for the theory, or from a molecule that the method binds by under 3kT. They haven't been checked against measurements, and aren't rates of growth or etching.", "tables": [{"of": "From the surface before the step over the saddle.", "rates": [{"celsius": 400, "log10_per_second": {"r²SCAN+rVV10": -0.5, "CCSD(T) on a cluster": -1.8, "HSE06-D3(BJ)": -0.8, "rev-vdW-DF2": 0.3, "RPBE": 0.2, "ωB97M-V": -1.4}, "spread_in_decades": 2.1}, {"celsius": 600, "log10_per_second": {"r²SCAN+rVV10": 2.7, "CCSD(T) on a cluster": 1.7, "HSE06-D3(BJ)": 2.5, "rev-vdW-DF2": 3.3, "RPBE": 3.3, "ωB97M-V": 2.0}, "spread_in_decades": 1.6}, {"celsius": 800, "log10_per_second": {"r²SCAN+rVV10": 4.8, "CCSD(T) on a cluster": 4.0, "HSE06-D3(BJ)": 4.6, "rev-vdW-DF2": 5.3, "RPBE": 5.2, "ωB97M-V": 4.2}, "spread_in_decades": 1.3}, {"celsius": 1000, "log10_per_second": {"r²SCAN+rVV10": 6.2, "CCSD(T) on a cluster": 5.5, "HSE06-D3(BJ)": 6.1, "rev-vdW-DF2": 6.6, "RPBE": 6.6, "ωB97M-V": 5.7}, "spread_in_decades": 1.1}]}]}, "states": {"about": "All of these are r²SCAN+rVV10's, unless a key names another method. An atom's number is its place in the cell, and a bonded neighbour is any atom within about 1.3 times the sum of the covalent radii, which at a saddle can be a mere contact. Energies count from the surface before the step, with any arriving gas far away. An imaginary wavenumber is from DFT's curvature along a direction that the optimiser's model gave, so its size is a lower limit. Stiff vibrations are the harmonic ones above 1300 cm⁻¹, of the atoms around the reacting bonds alone. Bader's charges are left out where their basins were doubtful, and on a slab with covalent bonds between like atoms, where their signs can mislead. Löwdin's are on another scale, and are too positive by the electrons that their orbitals miss, as their mean shows. A slab's gap and edges are those of the whole thin slab at its k-points, surface states and underside included, so they aren't the material's own. Those points omit Γ, so they can overstate even the slab's gap, and serve only to compare states. Where a molecule has no bound empty level, its LUMO is a state of its box. The dipole is the whole cell's, and is positive where its positive end is on top.", "in_order": [{"state": "the surface before the step", "is": "a minimum", "energy_eV": 0.0, "lengths_Å": {"H160–H161": 2.41, "Si159–H160": 1.49, "Si159–H161": 1.49}, "stiff_vibrations_per_cm": [2149, 2167], "bonded_neighbours_Å": {"Si159": "H161 1.49, H160 1.49, Si11 2.41, Si15 2.41", "H160": "Si159 1.49", "H161": "Si159 1.49"}, "loewdin_charges_e": {"Si159": 0.34, "H160": -0.07, "H161": -0.06, "mean of all atoms": 0.04}, "gap_eV": {"r²SCAN+rVV10": 1.94, "HSE06-D3(BJ)": 2.39}, "band_edges_from_the_vacuum_eV": {"r²SCAN+rVV10": {"highest_filled": -5.33, "lowest_empty": -3.39}, "HSE06-D3(BJ)": {"highest_filled": -5.58, "lowest_empty": -3.19}}, "dipole_e_Å": 0.23}, {"state": "the path's start", "is": "a minimum", "energy_eV": 0.0, "lengths_Å": {"H160–H161": 2.41, "Si159–H160": 1.49, "Si159–H161": 1.49}}, {"state": "the saddle", "is": "a saddle", "energy_eV": 1.96, "lengths_Å": {"H160–H161": 1.05, "Si159–H160": 1.59, "Si159–H161": 1.64}, "angles_deg": {"Si159–H160–H161": 74, "Si159–H161–H160": 69}, "imaginary_wavenumber_per_cm": 908, "stiff_vibrations_per_cm": [1738, 1853], "bonded_neighbours_Å": {"Si159": "H160 1.59, H161 1.64, Si11 2.42, Si15 2.42", "H160": "Si159 1.59", "H161": "Si159 1.64"}, "loewdin_charges_e": {"Si159": 0.02, "H160": 0.07, "H161": 0.12, "mean of all atoms": 0.04}, "gap_eV": {"r²SCAN+rVV10": 1.95, "HSE06-D3(BJ)": 2.39}, "dipole_e_Å": 0.31}, {"state": "the path's end", "is": "a minimum", "energy_eV": 1.29, "lengths_Å": {"H160–H161": 0.74, "Si159–H160": 3.6, "Si159–H161": 3.53}, "stiff_vibrations_per_cm": [4414], "bonded_neighbours_Å": {"Si159": "Si15 2.37, Si11 2.37, Si27 2.42", "H160": "H161 0.74", "H161": "H160 0.74"}, "loewdin_charges_e": {"Si159": -0.02, "H160": 0.04, "H161": 0.04, "mean of all atoms": 0.04}, "gap_eV": {"r²SCAN+rVV10": 1.43, "HSE06-D3(BJ)": 1.87}, "dipole_e_Å": 0.17, "other_bonds_since_the_reactants": "Si27–Si159 formed"}, {"state": "the surface after the step", "is": "a minimum", "bonded_neighbours_Å": {"Si159": "Si11 2.37, Si15 2.37, Si27 2.42"}, "loewdin_charges_e": {"Si159": -0.02, "mean of all atoms": 0.04}, "gap_eV": {"r²SCAN+rVV10": 1.42, "HSE06-D3(BJ)": 1.86}, "band_edges_from_the_vacuum_eV": {"r²SCAN+rVV10": {"highest_filled": -5.1, "lowest_empty": -3.68}, "HSE06-D3(BJ)": {"highest_filled": -5.31, "lowest_empty": -3.45}}, "dipole_e_Å": 0.16, "other_bonds_since_the_reactants": "Si27–Si159 formed"}, {"state": "the leaving gas", "is": "a molecule of H₂", "lengths_Å": {"H160–H161": 0.74}, "stiff_vibrations_per_cm": [4431], "bonded_neighbours_Å": {"H160": "H161 0.74", "H161": "H160 0.74"}, "loewdin_charges_e": {"H160": 0.04, "H161": 0.04, "mean of all atoms": 0.04}, "homo_lumo_gap_eV": {"r²SCAN+rVV10": 10.91, "HSE06-D3(BJ)": 11.49}}]}, "structures": {"about": "Positions in Å of the reacting groups and the atoms that hold them, with the vacuum along +z. The slab is periodic in its plane, so two bonded atoms may be printed a cell apart. The minima and saddles are r²SCAN+rVV10's.", "the path's start": "Si11 8.40 7.89 14.98; Si15 8.40 11.33 14.98; Si27 7.88 9.61 13.46; Si159 7.63 9.61 16.48; H160 6.14 9.61 16.39; H161 8.00 9.61 17.93", "the saddle": "Si11 8.40 7.90 14.97; Si15 8.40 11.32 14.97; Si27 7.88 9.61 13.45; Si159 7.47 9.61 16.42; H160 8.19 9.61 17.84; H161 8.95 9.61 17.12", "the path's end": "Si11 8.48 7.84 15.02; Si15 8.48 11.38 15.02; Si27 7.74 9.61 13.54; Si159 7.16 9.61 15.89; H160 7.47 9.59 19.48; H161 8.18 9.57 19.27"}, "run_times": ["relaxations with the learned potential PET-MAD and D3(BJ) (161 atoms): 37 s on 8 vCPUs (AMD EPYC).", "search for the step's paths with the learned potential PET-MAD and D3(BJ) (161 atoms): 2,907 s on 16 vCPUs (AMD EPYC).", "r²SCAN+rVV10 relaxation in our DFT code, with the learned potential PET-MAD choosing the steps, 2 runs (159 to 161 atoms): 44 to 67 s each on 16 vCPUs (AMD EPYC).", "r²SCAN+rVV10 single point in our DFT code, with a search for lower electronic states, 6 runs (159 to 161 atoms): 133 to 592 s each on 16 vCPUs (AMD EPYC, Intel Xeon).", "r²SCAN+rVV10 search for saddles and their ends in our DFT code, with the learned potential PET-MAD choosing the steps (161 atoms): 2,304 s on 16 vCPUs (AMD EPYC).", "r²SCAN+rVV10 relaxation of a molecule in our DFT code, with the learned potential PET-MAD choosing the steps (2 atoms): 24 s on 8 vCPUs (AMD EPYC).", "r²SCAN+rVV10 single point of a molecule in our DFT code, with a search for lower electronic states (2 atoms): 28 s on 8 vCPUs (AMD EPYC).", "rev-vdW-DF2 single point of a molecule in our DFT code, with a search for lower electronic states (2 atoms): 17 s on 8 vCPUs (AMD EPYC).", "RPBE single point of a molecule in our DFT code, with a search for lower electronic states (2 atoms): 8 s on 8 vCPUs (AMD EPYC).", "HSE06-D3(BJ) single point of a molecule in our DFT code, with a search for lower electronic states (2 atoms): 15 s on 8 vCPUs (AMD EPYC).", "ωB97M-V single point of a molecule in our DFT code, with a search for lower electronic states (2 atoms): 34 s on 8 vCPUs (AMD EPYC).", "rev-vdW-DF2 single point in our DFT code, with a search for lower electronic states (161 atoms): 88 s on 16 vCPUs (AMD EPYC).", "RPBE single point in our DFT code, with a search for lower electronic states (161 atoms): 78 s on 16 vCPUs (AMD EPYC).", "HSE06-D3(BJ) single point in our DFT code, with a search for lower electronic states (161 atoms): 19 s on one H200.", "ωB97M-V single point in our DFT code, with a search for lower electronic states (161 atoms): 67 s on one H200.", "rev-vdW-DF2 single points on 3 structures in our DFT code, with a search for lower electronic states (161 atoms): 227 s on 16 vCPUs (AMD EPYC).", "RPBE single points on 3 structures in our DFT code, with a search for lower electronic states (161 atoms): 199 s on 16 vCPUs (AMD EPYC).", "HSE06-D3(BJ) single points on 3 structures in our DFT code, with a search for lower electronic states (161 atoms): 60 s on one H200.", "ωB97M-V single points on 3 structures in our DFT code, with a search for lower electronic states (161 atoms): 219 s on one H200.", "r²SCAN+rVV10 force constants by finite differences in our DFT code, 4 runs (159 to 161 atoms): 230 to 455 s each on 16 vCPUs (AMD EPYC).", "r²SCAN+rVV10 force constants by finite differences in our DFT code (2 atoms): 32 s on 8 vCPUs (AMD EPYC).", "single points of a molecule or a capped cluster in HSE06-D3(BJ), ωB97M-V, r²SCAN+rVV10, in a triple-zeta basis, in our DFT code, 5 runs (2 to 18 atoms): 6 to 17 s each on 8 vCPUs (AMD EPYC).", "CCSD(T) of a molecule or a capped cluster in a triple-zeta basis, with MP2 in a quadruple-zeta one, in our DFT code, 4 runs (16 to 18 atoms): 41 to 79 s each on 16 vCPUs (AMD EPYC).", "CCSD(T) of a molecule or a capped cluster in a triple-zeta basis, with MP2 in a quadruple-zeta one, in our DFT code (2 atoms): 5 s on 8 vCPUs (AMD EPYC)."]}